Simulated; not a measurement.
{"formula": "Sr3Pd20Si6", "space_group": "Fm-3m", "property": "relaxed structure and formation energy", "method": {"name": "r²SCAN", "program": "dft", "known_error": "On alloys and other crystals with few anions or none in our tests, it missed measured formation enthalpies by 0.05 eV per atom and volumes by 1.5% on average. Its competing phases and elements may have used any of our builds. Put on one zero, their energies agreed within 0.13 meV per atom in nine of ten, but about one magnetic run in fifty ended in another state."}, "notes": ["A learned potential took the relaxation's first steps, and DFT finished it. No distortion of lower symmetry was looked for, except any that an order of spins or orbitals brings, so the crystal may be unstable against one.", "The hull is built from a list of measured and predicted phases of these elements, in the same method. Most of those were relaxed by a learned potential and then loosely by DFT, which in a few left the potential's cell as it was.", "In our tests the cohesive energies of 22 transition metals missed by 0.4 eV per atom on average, and a compound carries its elements' errors in proportion.", "The states at the Fermi level are averaged over about 0.1 eV.", "A label such as Sr1 counts that element's sites, in the structure's order.", "The formation energy is relative to fcc Sr (ferromagnetic in r²SCAN, unlike the real metal; the moments lower that metal by about 8 meV per Sr atom), fcc Pd (ferromagnetic in r²SCAN, unlike the real metal; the moments lower that metal by about 10 meV per Pd atom) and diamond Si.", "Our list of phases has no other structure of this formula, so none was compared."], "values": {"formation_energy_eV_per_atom": -0.704, "energy_above_hull_meV_per_atom": 0, "cohesive_energy_eV_per_atom": 4.68, "band_gap_eV": 0.0, "states_at_fermi_level_per_eV_per_atom": 0.35, "unenhanced_sommerfeld_coefficient_mJ_per_K2_per_mol_of_atoms": 0.83, "density_g_per_cm3": 9.03, "volume_Å3_per_atom": 16.23, "magnetic_order": "none", "dimensions_of_bonding": 3, "is_polar": false, "nearest_neighbours_Å": {"Pd–Si": 2.44, "Sr–Pd": 2.93}, "neighbours": {"Sr1": "12 Pd at 3.03 Å and 6 Si at 3.31 Å", "Sr2": "16 Pd (4 at 2.93 and 12 at 3.36 Å)", "Pd1": "3 Si at 2.46 Å, 9 Pd (3 at 2.79 and 6 at 3.08 Å) and 1 Sr at 2.93 Å", "Pd2": "2 Si at 2.44 Å, 9 Pd (1 at 2.67, 4 at 3.03 and 4 at 3.08 Å) and 3 Sr (1 at 3.03 and 2 at 3.36 Å)", "Si": "8 Pd (4 at 2.44 and 4 at 2.46 Å) and 1 Sr at 3.31 Å"}, "lowest_mixture_of_other_formulas": [{"formula": "Sr2Pd21Si6", "space_group": "Fm-3m", "share_of_atoms": 0.6, "formation_energy_eV_per_atom": -0.652, "structure_is_from": "Alexandria"}, {"formula": "SrPd5Si2", "space_group": "Immm", "share_of_atoms": 0.276, "formation_energy_eV_per_atom": -0.738, "structure_is_from": "Alexandria"}, {"formula": "Sr2Pd6Si", "space_group": "R-3m", "share_of_atoms": 0.124, "formation_energy_eV_per_atom": -0.707, "structure_is_by_analogy": true}], "energy_above_that_mixture_meV_per_atom": -22}, "structure": {"cell": {"a": 12.349}, "sites": [["Sr", "4a", 0, 0, 0], ["Sr", "8c", 0.25, 0.25, 0.25], ["Pd", "32f", 0.387, 0.387, 0.387], ["Pd", "48h", 0, 0.1735, 0.1735], ["Si", "24e", 0.2678, 0, 0]], "relaxed_in": "r²SCAN", "before_relaxation": {"source": "a calculated one from the Alexandria database", "space_group": "Fm-3m", "cell": {"a": 12.46}, "sites": [["Sr", "4a", 0, 0, 0], ["Sr", "8c", 0.25, 0.25, 0.25], ["Pd", "32f", 0.3869, 0.3869, 0.3869], ["Pd", "48h", 0, 0.1732, 0.1732], ["Si", "24e", 0.268, 0, 0]]}}, "notes_on_the_results": {"notes": ["The relaxed crystal is itself among the listed phases, one from Alexandria.", "No lower state came from starting with parallel spins."]}, "run_times": {"relaxation_and_ground_state": ["The learned potential PET-MAD, first guess at the structure, which DFT may not use (29 atoms): 12 s on 4 vCPUs (AMD EPYC).", "r²SCAN single point, 4 runs (29 atoms): from 21 s (4×4×4 k-mesh, light settings) to 57 s (4×4×4 k-mesh, spin-polarised, light settings) on 4 vCPUs (Intel Xeon), summing to 2.5 min.", "r²SCAN single point (29 atoms, 6×6×6 k-mesh): 19 s on 16 vCPUs (Intel Xeon).", "r²SCAN relaxation (29 atoms, 5×5×5 k-mesh, 4 steps): 20 s on 16 vCPUs (Intel Xeon).", "r²SCAN single point with band energies (29 atoms, 5×5×5 k-mesh, bands at 32 k-points): 25 s on 16 vCPUs (Intel Xeon).", "Together these used 28 vCPU-minutes."]}}